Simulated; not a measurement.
{"formula": "Mg14ZrBi", "space_group": "Amm2", "property": "Bader charges", "method": {"name": "r²SCAN, with Bader's analysis of the density", "program": "our DFT code", "known_error": "In our tests on over 100 crystals, our DFT code's and VASP's mean charges of an element differed by 0.01 e in the median, and by about 0.3 e at most, in perchlorates, where our DFT code's match a calculation with all the electrons."}, "notes": ["Sites are numbered by element in the order of the structure's list, and are given only where an element's atoms differ by 0.05 e or more.", "A Bader charge is not an oxidation state: in a salt it's usually smaller, and in an alloy it also counts how the atoms share the space.", "Our own script averages the atoms' charges, and gives any maximum of the density on a bond between two like atoms of a non-metal or metalloid to those atoms.", "Electrons between the atoms, as in an electride, count as an atom's unless the density has a maximum there.", "The values leave out spin–orbit coupling."], "caution": "The crystal's structure or ground state is in some doubt; see the notes after the results.", "structure": {"cell": {"a": 10.421, "b": 6.285, "c": 11.135}, "sites": [["Mg", "2a", 0, 0, 0.0003], ["Mg", "2a", 0, 0, 0.5], ["Mg", "4c", 0.2466, 0, 0.1669], ["Mg", "4c", 0.2491, 0, 0.6615], ["Mg", "4d", 0, 0.2496, 0.7496], ["Mg", "4e", 0.5, 0.2467, 0.7479], ["Mg", "8f", 0.2454, 0.2448, 0.4134], ["Zr", "2b", 0.5, 0, 0.4972], ["Bi", "2b", 0.5, 0, -0.001]], "relaxed_in": "r²SCAN", "starting_structure": "a calculated one from the Materials Project"}, "values": {"mean_charges_e": {"Mg": 0.41, "Zr": -3.44, "Bi": -2.27}, "charges_of_unlike_sites_e": {"Mg1": 0.12, "Mg2": -1.21, "Mg3": -0.49, "Mg4": 0.82, "Mg5": 0.39, "Mg6": 1.07, "Mg7": 0.8}, "mean_basin_volumes_Å3": {"Mg": 18.3, "Zr": 60.7, "Bi": 47.1}}, "ground_state": {"method": "r²SCAN", "program": "our DFT code", "energy_above_hull_meV_per_atom": 73, "magnetic_order": "antiferromagnetic"}, "notes_on_the_results": {"notes": ["The remaining notes are on the crystal's structure and ground state.", "Learned potentials relaxed some other structures of this formula and put them higher, and DFT didn't calculate them, so one may still be lower.", "Only some starts reach its moments, and DFT often gives such a metal moments that the real one lacks, so this one's may not be real."]}, "run_times": {"this_property": ["Our DFT code, r²SCAN single point with Bader charges (32 atoms, 384 k-points, spin-polarised): 9.2 min on 16 vCPUs (AMD EPYC)."]}}